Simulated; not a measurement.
{"formula": "RbDy(CO3)2", "space_group": "C2/c", "property": "band gap", "method": {"name": "HSE06, without phonons or spin–orbit coupling", "program": "our DFT code"}, "notes": ["Real 4f levels can lie within the gap, and absorb light below it.", "Coordinates of k are in the reciprocal axes of the conventional cell.", "The remaining notes are on the crystal's structure and ground state.", "Dy is calculated as trivalent, with its 4f electrons held in the core, so their moment and levels are left out. Its PAW file is pslibrary's, regenerated with an added f projector that was set by agreement with VASP."], "structure": {"cell": {"a": 8.725, "b": 9.345, "c": 7.064, "beta": 110.82}, "sites": [["Rb", "4e", 0, 0.1096, 0.25], ["Dy", "4e", 0, 0.5952, 0.25], ["C", "8f", 0.2252, 0.3757, 0.247], ["O", "8f", 0.0824, 0.3803, 0.1006], ["O", "8f", 0.1731, 0.2237, 0.7396], ["O", "8f", 0.2461, 0.0234, 0.6218]], "relaxed_in": "r²SCAN", "starting_structure": "a calculated one from the Open Quantum Materials Database"}, "values": {"band_gap_eV": 6.29, "gap_type": "direct", "valence_top_at": "zone-boundary point k = (0, 1, 0)", "conduction_bottom_at": "zone-boundary point k = (0, 1, 0)", "least_direct_gap_eV": 6.29}, "ground_state": {"method": "r²SCAN", "program": "our DFT code", "energy_above_hull_meV_per_atom": 0, "band_gap_eV": 5.01, "magnetic_order_without_4f_moments": "none"}, "notes_on_the_results": {"on_the_method": {"known_error": "In our tests on 19 crystals other than halides to which it gave over 6 eV, HSE06 missed the measured gap, mostly an edge of absorption, by 0.65 eV on average, and was usually too narrow."}}, "run_times": {"this_property": ["Our DFT code, HSE06 single point with band energies (20 atoms, 18 k-points, bands at 4 k-points): 54 s on 16 vCPUs (Intel Xeon)."]}}